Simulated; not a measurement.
{"formula": "KF", "space_group": "Fm-3m", "property": "Bader charges", "method": {"name": "r²SCAN, with Bader's analysis of the density", "program": "our DFT code", "known_error": "In our tests on over 100 crystals, our DFT code's and VASP's mean charges of an element differed by 0.01 e in the median, and by about 0.3 e at most, in perchlorates, where our DFT code's match a calculation with all the electrons."}, "notes": ["A Bader charge is not an oxidation state: in a salt it's usually smaller, and in an alloy it also counts how the atoms share the space.", "Our own script averages the atoms' charges, and gives any maximum of the density on a bond between two like atoms of a non-metal or metalloid to those atoms.", "The remaining notes are on the crystal's structure and ground state.", "The gap of a halide in r²SCAN is typically 25 to 35% too narrow, by our tests."], "caution": "The crystal's structure or ground state is in some doubt; see the notes after the results.", "structure": {"cell": {"a": 5.318}, "sites": [["K", "4a", 0, 0, 0], ["F", "4b", 0.5, 0.5, 0.5]], "relaxed_in": "r²SCAN", "starting_structure": "a measured one from the Crystallography Open Database"}, "values": {"mean_charges_e": {"K": 0.87, "F": -0.87}, "mean_basin_volumes_Å3": {"K": 19.5, "F": 18.1}}, "ground_state": {"method": "r²SCAN", "program": "our DFT code", "energy_above_hull_meV_per_atom": 0, "magnetic_order": "none"}, "notes_on_the_results": {"notes": ["The remaining notes are on the crystal's structure and ground state.", "Only estimates put some other structures of this formula higher, so one may still be lower. They rest partly on a stored DFT result in ABINIT's r²SCAN, shifted by a fit to the scale of our DFT code's r²SCAN, and partly on a structure that a learned potential relaxed, and DFT didn't."]}, "run_times": {"this_property": ["Our DFT code, r²SCAN single point with Bader charges (2 atoms, 1,024 k-points): 2 s on 4 vCPUs (AMD EPYC)."]}}